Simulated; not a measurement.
{"material": "CoAl(110) on ZrC(001) (rock salt structure)", "family": "metal films on conducting carbides and nitrides", "design": {"metal": "CoAl(110)", "substrate": "ZrC(001)"}, "interface": "CoAl(110) on ZrC(001) (rock salt structure)", "metal_structure": "caesium chloride", "model": "A clean film on a clean face, at 0 K. It is strained to a common cell with at least six of its atoms to a layer, and never to a smaller one or a multiple of that, even where the two lattices match, so it usually meets the face at many different sites. The work of adhesion is the work to part them, or twice the metal's surface energy if that is less. The contact angle follows from it by the Young–Dupré equation.", "method": "r²SCAN+rVV10 with PAW at 450 eV, in the DFT code. The learned potential PET-MAD searched for the face's reconstruction and the film's placing, and DFT relaxed the lowest that it found, with the ceramic's lower half held and the film's outer layers rigid. There is no dipole correction. Each material's crystal and surface energy, and an insulator's band edges, were calculated once beforehand, and aren't among this design's timed runs.", "check_against_measurements": {"summary": "The work of adhesion was compared with published wetting, mostly read at second hand (Samsonov 1980, Xiao 1996, Nicholas 1998, Frage 2002, and others). Nearly all is of liquid drops, whose works were divided by 0.78, the median ratio of the liquids' measured tensions to the calculated surface energies. Only six pairs on these crystals were scored, too few for a verdict. Changes between Ag, Cu, Co and Ni on TiN were 0.89 J/m² off, against 1.68 for predicting none. The one change of substrate was 2.7 J/m² off, against a single doubtful angle for Co on ZrN, so the least change is supported only for a change of metal. On TiN and TiC, Ag, Cu, Co and Sn came out 0.5 to 1.2 J/m² too high. Pairs that reacted in the laboratory or were disputed were left out, though some are allowed here, such as Co on TiC. The angle was not scored, and the height is unchecked. Those six are all on the rock salt structure. Two that were found later, Cu on Mo₂C and Ag on Ti₂SnC, were missed by 0.1 and 0.2 J/m². The second was calculated to wet fully, so its value is just twice silver's surface energy. The other structures are unchecked, as are films of Sb, Bi and compounds.", "properties": {"work of adhesion": {"bar": "missed, with an error in a change of 1.30 J/m² where at most 0.45 was allowed, on 4 independent changes where 8 were needed", "least_change_taken_as_resolved": "1.5 J/m²"}}}, "warnings": ["The film is perfectly ordered, and none of its elements is let gather at a face. Its contact angle is only formal."], "work_of_adhesion_J_per_m2": 2.61, "work_to_part_J_per_m2": 2.61, "work_to_part_before_sides_relax_J_per_m2": 3.54, "work_to_part_by_PET_MAD_J_per_m2": 2.23, "given_back_as_sides_relax_J_per_m2": {"film": 0.81, "ceramic": 0.12}, "contact_angle_degrees": 91, "metal_surface_energy_J_per_m2": 2.67, "ceramic_surface_energy_mean_of_both_faces_J_per_m2": 2.0, "first_layer_above_highest_ceramic_atom_angstrom": 2.11, "first_layer_to_nearest_ceramic_atom": {"Al–Zr": {"least_angstrom": 2.7, "mean_angstrom": 2.8, "film_atoms": 6, "film_atoms_near_the_least": 6, "near_means_within_angstrom": 0.35}, "Al–C": {"least_angstrom": 2.13, "mean_angstrom": 2.64, "film_atoms": 6, "film_atoms_near_the_least": 4, "near_means_within_angstrom": 0.35}, "Co–Zr": {"least_angstrom": 2.64, "mean_angstrom": 2.74, "film_atoms": 6, "film_atoms_near_the_least": 6, "near_means_within_angstrom": 0.35}, "Co–C": {"least_angstrom": 1.93, "mean_angstrom": 2.56, "film_atoms": 6, "film_atoms_near_the_least": 2, "near_means_within_angstrom": 0.35}}, "in_the_top_angstrom_of_a_cell_of_the_bare_face": "1 C and 1 Zr", "area_angstrom2": 66.4, "film_principal_strains": [0.0221, -0.0364], "angle_as_laid_between_film_shortest_in_plane_bond_and_face_shortest_repeat_degrees": 26.6, "k_mesh": [5, 2, 1], "crystals": ["CoAl is indexed in Pm-3m, with a = 2.818 Å, as DFT relaxed it. It started from the Materials Project's entry mp-284, which PET-MAD relaxed first."], "structure_relaxed_by_PET_MAD": {"cell_angstrom": [[3.326, 3.326, 0.0], [-9.977, 9.977, 0.0], [0.0, 0.0, 26.39]], "elements": ["Zr", "Zr", "Zr", "Zr", "Zr", "Zr", "C", "C", "C", "C", "C", "C", "Zr", "Zr", "Zr", "Zr", "Zr", "Zr", "C", "C", "C", "C", "C", "C", "Zr", "Zr", "Zr", "Zr", "Zr", "Zr", "C", "C", "C", "C", "C", "C", "Zr", "Zr", "Zr", "Zr", "Zr", "Zr", "C", "C", "C", "C", "C", "C", "Al", "Al", "Al", "Al", "Al", "Al", "Co", "Co", "Co", "Co", "Co", "Co", "Al", "Al", "Al", "Al", "Al", "Al", "Co", "Co", "Co", "Co", "Co", "Co", "Al", "Al", "Al", "Al", "Al", "Al", "Co", "Co", "Co", "Co", "Co", "Co", "Al", "Al", "Al", "Al", "Al", "Al", "Co", "Co", "Co", "Co", "Co", "Co"], "positions_angstrom": [[-4.988, 8.314, 5.564], [-8.314, 8.314, 5.564], [-1.663, 4.988, 5.564], [-4.988, 4.988, 5.564], [1.663, 1.663, 5.564], [-1.663, 1.663, 5.564], [-3.325, 9.976, 5.5], [-6.651, 9.976, 5.5], [0.0, 6.65, 5.5], [-3.325, 6.65, 5.5], [-6.651, 13.301, 5.5], [0.0, 3.324, 5.5], [-6.651, 6.651, 7.834], [-6.651, 9.977, 7.834], [-3.326, 3.326, 7.834], [-3.326, 6.651, 7.834], [0.0, 0.0, 7.834], [0.0, 3.326, 7.834], [-4.988, 8.314, 7.834], [-8.314, 8.314, 7.834], [-1.663, 4.988, 7.834], [-4.988, 4.988, 7.834], [1.663, 1.663, 7.834], [-1.663, 1.663, 7.834], [-4.972, 8.31, 10.179], [-8.3, 8.307, 10.149], [-1.671, 4.995, 10.15], [-5.002, 4.993, 10.179], [1.665, 1.663, 10.181], [-1.658, 1.665, 10.182], [-6.654, 6.672, 10.204], [-6.646, 9.982, 10.176], [-3.326, 3.315, 10.175], [-3.32, 6.625, 10.204], [0.013, -0.012, 10.191], [-0.007, 3.334, 10.191], [-3.306, 10.005, 12.532], [-6.623, 10.002, 12.41], [-0.02, 6.627, 12.41], [-3.336, 6.623, 12.53], [-6.644, 13.298, 12.428], [0.003, 3.331, 12.429], [-4.952, 8.345, 12.459], [-8.312, 8.323, 12.763], [-1.655, 4.975, 12.758], [-5.017, 4.952, 12.459], [1.646, 1.649, 12.518], [-1.635, 1.674, 12.517], [-1.849, 8.11, 14.56], [-9.084, 17.49, 14.847], [-4.783, 8.504, 14.561], [-6.888, 13.055, 15.096], [-4.196, 12.423, 14.845], [-9.719, 13.534, 15.098], [-3.074, 10.181, 15.141], [-0.229, 9.759, 15.14], [-5.8, 10.789, 14.831], [-8.085, 15.141, 14.484], [-5.202, 14.776, 14.484], [-10.81, 15.803, 14.829], [-1.652, 9.968, 16.964], [-2.156, 6.094, 16.922], [-4.475, 10.515, 16.922], [-6.641, 14.955, 16.883], [-7.209, 11.062, 16.833], [-9.4, 15.524, 16.834], [-3.313, 8.304, 16.893], [-0.522, 7.744, 16.871], [-2.781, 12.191, 16.872], [-8.303, 13.293, 16.957], [-5.526, 12.739, 16.945], [-7.755, 17.171, 16.946], [-1.928, 8.026, 18.898], [-9.134, 17.449, 18.898], [-4.7, 8.581, 18.898], [-6.917, 13.015, 18.898], [-4.145, 12.46, 18.898], [-9.688, 13.569, 18.898], [-3.037, 10.243, 18.898], [-0.266, 9.689, 18.898], [-5.808, 10.798, 18.898], [-8.025, 15.232, 18.898], [-5.254, 14.677, 18.898], [-10.796, 15.786, 18.898], [-1.651, 9.966, 20.89], [-2.206, 6.086, 20.89], [-4.422, 10.52, 20.89], [-6.64, 14.955, 20.89], [-7.194, 11.075, 20.89], [-9.411, 15.509, 20.89], [-3.314, 8.304, 20.89], [-0.543, 7.749, 20.89], [-2.76, 12.183, 20.89], [-8.302, 13.292, 20.89], [-5.531, 12.738, 20.89], [-7.748, 17.172, 20.89]]}, "structure_relaxed_by_DFT": {"cell_angstrom": [[3.326, 3.326, 0.0], [-9.977, 9.977, 0.0], [0.0, 0.0, 26.39]], "elements": ["Zr", "Zr", "Zr", "Zr", "Zr", "Zr", "C", "C", "C", "C", "C", "C", "Zr", "Zr", "Zr", "Zr", "Zr", "Zr", "C", "C", "C", "C", "C", "C", "Zr", "Zr", "Zr", "Zr", "Zr", "Zr", "C", "C", "C", "C", "C", "C", "Zr", "Zr", "Zr", "Zr", "Zr", "Zr", "C", "C", "C", "C", "C", "C", "Al", "Al", "Al", "Al", "Al", "Al", "Co", "Co", "Co", "Co", "Co", "Co", "Al", "Al", "Al", "Al", "Al", "Al", "Co", "Co", "Co", "Co", "Co", "Co", "Al", "Al", "Al", "Al", "Al", "Al", "Co", "Co", "Co", "Co", "Co", "Co", "Al", "Al", "Al", "Al", "Al", "Al", "Co", "Co", "Co", "Co", "Co", "Co"], "positions_angstrom": [[-4.988, 8.314, 5.564], [-8.314, 8.314, 5.564], [-1.663, 4.988, 5.564], [-4.988, 4.988, 5.564], [1.663, 1.663, 5.564], [-1.663, 1.663, 5.564], [-3.325, 9.976, 5.5], [-6.651, 9.976, 5.5], [0.0, 6.65, 5.5], [-3.325, 6.65, 5.5], [-6.651, 13.301, 5.5], [0.0, 3.324, 5.5], [-6.651, 6.651, 7.834], [-6.651, 9.977, 7.834], [-3.326, 3.326, 7.834], [-3.326, 6.651, 7.834], [0.0, 0.0, 7.834], [0.0, 3.326, 7.834], [-4.988, 8.314, 7.834], [-8.314, 8.314, 7.834], [-1.663, 4.988, 7.834], [-4.988, 4.988, 7.834], [1.663, 1.663, 7.834], [-1.663, 1.663, 7.834], [-4.984, 8.318, 10.182], [-8.306, 8.312, 10.144], [-1.668, 4.99, 10.144], [-4.99, 4.983, 10.182], [1.664, 1.659, 10.185], [-1.662, 1.666, 10.185], [-6.65, 6.667, 10.194], [-6.637, 9.976, 10.169], [-3.337, 3.325, 10.17], [-3.324, 6.634, 10.193], [0.007, -0.01, 10.182], [-0.005, 3.335, 10.182], [-3.312, 9.995, 12.529], [-6.618, 9.986, 12.418], [-0.028, 6.64, 12.419], [-3.337, 6.63, 12.528], [-6.645, 13.274, 12.441], [-0.001, 3.351, 12.442], [-4.95, 8.336, 12.482], [-8.314, 8.322, 12.729], [-1.657, 4.977, 12.728], [-5.022, 4.962, 12.482], [1.639, 1.636, 12.519], [-1.634, 1.687, 12.52], [-1.881, 8.108, 14.592], [-9.118, 17.469, 14.905], [-4.757, 8.508, 14.592], [-6.87, 13.082, 15.124], [-4.168, 12.448, 14.903], [-9.741, 13.513, 15.124], [-3.072, 10.199, 15.145], [-0.238, 9.74, 15.145], [-5.786, 10.829, 14.804], [-8.104, 15.109, 14.442], [-5.185, 14.815, 14.44], [-10.828, 15.765, 14.805], [-1.654, 9.969, 16.983], [-2.17, 6.082, 16.941], [-4.464, 10.532, 16.94], [-6.642, 14.959, 16.929], [-7.194, 11.075, 16.857], [-9.416, 15.516, 16.858], [-3.317, 8.306, 16.896], [-0.544, 7.732, 16.887], [-2.765, 12.207, 16.886], [-8.305, 13.296, 16.961], [-5.518, 12.752, 16.958], [-7.767, 17.164, 16.958], [-1.931, 8.029, 18.92], [-9.136, 17.452, 18.92], [-4.702, 8.583, 18.92], [-6.92, 13.017, 18.92], [-4.148, 12.463, 18.92], [-9.691, 13.572, 18.92], [-3.04, 10.246, 18.92], [-0.268, 9.692, 18.92], [-5.811, 10.8, 18.92], [-8.028, 15.234, 18.92], [-5.257, 14.68, 18.92], [-10.799, 15.789, 18.92], [-1.654, 9.969, 20.912], [-2.208, 6.089, 20.912], [-4.425, 10.523, 20.912], [-6.642, 14.957, 20.912], [-7.197, 11.078, 20.912], [-9.414, 15.512, 20.912], [-3.317, 8.306, 20.912], [-0.546, 7.752, 20.912], [-2.763, 12.186, 20.912], [-8.305, 13.295, 20.912], [-5.534, 12.74, 20.912], [-7.751, 17.174, 20.912]]}, "notes_on_the_results": {"warnings": ["The ceramic's top, from which the height is taken, is at its highest C, and 0.22 Å above the bare face's. Of the atoms in its outer 1 Å, 2 of 6 C have risen by 0.22 Å. The rest have kept their heights within 0.1 Å."]}, "run_times": ["search of a film's placings with PET-MAD (96 atoms): 59 s on 16 vCPUs (AMD EPYC).", "r²SCAN+rVV10 relaxation of a slab, 5 runs (48 to 96 atoms): 46 to 300 s each on 16 vCPUs (AMD EPYC, Intel Xeon)."]}